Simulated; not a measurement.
{"formula": "Zn2SnGeN4", "space_group": "I-4", "property": "lattice thermal conductivity", "of": {"temperature_K": 600}, "method": {"name": "the phonons' Boltzmann equation with three-phonon, four-phonon and isotope scattering, and wave-like tunnelling between branches, on forces from r²SCAN", "program": "The DFT code, phono3py 4.13 and FourPhonon 1.3, with our own scripts for the force constants", "known_error": "In our test of r²SCAN near 300 K on 44 crystals that are bonded in three dimensions, it lay typically 13% above single crystals' measured values and 50% above polycrystals', and one in ten was off by a factor of 2."}, "notes": ["Sn and Ge are ordered here on sites with like surroundings, over which a real sample may mix them at random. The conductivity is the ordered model's. Scattering by disorder is left out, so the disordered alloy's may be several times lower, above all where it mixes unlike masses.", "The conductivity is a mean over directions, for the perfect lattice as it is at 0 K, whether or not that survives to this temperature.", "The force constants were fitted to the forces in 178 randomly displaced supercells, with Born charges found by perturbation theory with r²SCAN.", "The strongest bonds set the cubic forces' share, which says little of a loosely held atom.", "The carriers' medians are weighted by the heat that each mode carries, and that of the free path needn't be the product of the other two. These medians follow whichever modes still carry the heat, so more scattering can raise them.", "Branches are counted from the lowest at each wavevector.", "The phonons' mesh has 1,210 wavevectors, and a listed mode's share of the heat is that of all its equivalent wavevectors together. The modes nearest Γ also stand for the longer waves that the mesh misses, so their shares, and those of the lowest frequencies, depend on the mesh.", "Tunnelling between branches is in the conductivity, and is left out of the shares of the heat and of the medians.", "The grains' walls are taken to scatter every phonon.", "An element's sites are numbered in the order in which the structure lists them.", "Wavevectors q are in the reciprocal axes of the conventional cell.", "The values leave out spin–orbit coupling.", "The remaining notes are on the crystal's structure and ground state.", "The gap in r²SCAN is typically 20 to 30% too narrow, by our tests."], "structure": {"cell": {"a": 4.647, "c": 9.166}, "sites": [["Zn", "2a", 0, 0, 0], ["Zn", "2c", 0, 0.5, 0.25], ["Sn", "2b", 0, 0, 0.5], ["Ge", "2d", 0, 0.5, 0.75], ["N", "8g", 0.2306, 0.2647, 0.8673]], "relaxed_in": "r²SCAN", "starting_structure": "a calculated one from the Open Quantum Materials Database"}, "values": {"conductivity_W_per_m_K": 20, "conductivity_by_axis_W_per_m_K": {"a": 20, "b": 20, "c": 20}, "isotopically_pure_conductivity_W_per_m_K": 21, "conductivity_in_100_nm_grains_W_per_m_K": 9.5, "frequency_below_which_heat_is_carried_in_100_nm_grains_cm-1": {"50%": 92, "90%": 183}, "percent_of_heat_by_the_lowest_three_branches_in_100_nm_grains": 79, "lattice_thermal_diffusivity_mm2_per_s": 6.5, "isochoric_heat_capacity_MJ_per_m3_K": 3.06, "heat_carriers": {"median_free_path_nm": 110, "median_speed_km_per_s": 3.7, "median_lifetime_ps": 27, "percent_of_heat_capacity_that_carries_half_the_heat": 0.8}, "frequency_below_which_heat_is_carried_cm-1": {"50%": 70, "90%": 136}, "percent_of_heat_by_frequency_cm-1": {"0 to 40": 21, "40 to 60": 16, "60 to 80": 22, "80 to 100": 18, "100 to 120": 9, "120 to 140": 4, "140 to 160": 3, "160 to 180": 2, "180 to 200": 2, "over 200": 4}, "percent_of_heat_by_branch": {"1": 34, "2": 29, "3": 27, "4": 1, "5": 1, "6": 1, "7 to 24": 7}, "modes_that_carry_the_most_heat": [{"branch": 3, "at": "q = (1/11, 0, 0)", "equivalent_wavevectors": 4, "frequency_cm-1": 39, "speed_km_per_s": 6.0, "lifetime_ps": 120, "percent_of_heat": 5.2}, {"branch": 3, "at": "q = (1/11, 0, 1/5)", "equivalent_wavevectors": 8, "frequency_cm-1": 66, "speed_km_per_s": 6.6, "lifetime_ps": 48, "percent_of_heat": 4.7}, {"branch": 2, "at": "q = (1/11, 0, 0)", "equivalent_wavevectors": 4, "frequency_cm-1": 28, "speed_km_per_s": 4.1, "lifetime_ps": 180, "percent_of_heat": 3.7}, {"branch": 1, "at": "q = (1/11, 0, 0)", "equivalent_wavevectors": 4, "frequency_cm-1": 25, "speed_km_per_s": 4.0, "lifetime_ps": 130, "percent_of_heat": 2.6}, {"branch": 3, "at": "q = (0, 0, 1/5)", "equivalent_wavevectors": 2, "frequency_cm-1": 46, "speed_km_per_s": 6.2, "lifetime_ps": 88, "percent_of_heat": 2.4}, {"branch": 3, "at": "q = (1/11, 1/11, 0)", "equivalent_wavevectors": 4, "frequency_cm-1": 61, "speed_km_per_s": 6.5, "lifetime_ps": 50, "percent_of_heat": 2.2}, {"branch": 3, "at": "q = (1/11, 1/11, 1/5)", "equivalent_wavevectors": 8, "frequency_cm-1": 85, "speed_km_per_s": 6.8, "lifetime_ps": 22, "percent_of_heat": 2.0}, {"branch": 1, "at": "q = (1/11, 0, 1/5)", "equivalent_wavevectors": 8, "frequency_cm-1": 26, "speed_km_per_s": 2.8, "lifetime_ps": 110, "percent_of_heat": 1.9}], "heat_capacity_weighted_anharmonic_linewidth_percent_of_frequency": 1.4, "cubic_forces_at_classical_thermal_displacements_percent_of_harmonic": 21, "four_phonon_percent_of_heat_carrying_phonons_scattering": 9, "tunnelling_percent_of_conductivity": 1}, "ground_state": {"method": "r²SCAN", "program": "dft", "energy_above_hull_meV_per_atom": 15, "magnetic_order": "none"}, "notes_on_the_results": {"notes": ["The conductivity would be 10% higher without four-phonon scattering, and unchanged in the relaxation-time approximation.", "Our own correction for the longest sound waves, which phono3py's mesh samples poorly, gives 13% of the conductivity.", "By the fitted force constants, the lowest optical mode at Γ is 155 cm⁻¹, moving the atoms mostly perpendicular to c, with 70% of its kinetic energy on Zn (50% on Zn2 and 21% on Zn1) and 18% on Sn; and the lowest mode of the waves that double the cell, at q = (1/2, 1/2, 0), is 101 cm⁻¹, with 61% of its kinetic energy on Sn and 26% on Zn (14% on Zn2 and 12% on Zn1).", "A separate calculation of its harmonic spectrum, by frozen waves, found no imaginary mode at its own wavevectors."]}, "run_times": {"this_property": ["Drawing of randomly displaced supercells: 1 s on 4 vCPUs (Intel Xeon).", "r²SCAN single point, 170 runs: from 10 s (24 atoms, 16 k-points) to 26 s (40 atoms, 12 k-points) on 4 vCPUs (AMD EPYC), summing to 50 min.", "r²SCAN single point, 12 runs: from 8 s (40 atoms, 16 k-points) to 18 s (40 atoms, 36 k-points) on 16 vCPUs (AMD EPYC), summing to 2.5 min.", "r²SCAN DFPT permittivity and Born charges with their ground state (8 atoms, 245 k-points, further k-points of its own for the field's response): 26 s on 16 vCPUs (AMD EPYC).", "phono3py and FourPhonon, phonon Boltzmann transport with three-phonon scattering and randomly sampled four-phonon processes, after a fit of force constants to given forces (8 atoms, 1,210 three-phonon q-points): 2.7 min on 16 vCPUs (Intel Xeon).", "Together these used 4.8 vCPU-hours."]}}